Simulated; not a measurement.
{"formula": "Tl2CaF8", "space_group": "C2/m", "property": "Bader charges", "method": {"name": "r²SCAN, with Bader's analysis of the density", "program": "our DFT code", "known_error": "In our tests on over 100 crystals, our DFT code's and VASP's mean charges of an element differed by 0.01 e in the median, and by about 0.3 e at most, in perchlorates, where our DFT code's match a calculation with all the electrons."}, "notes": ["Sites are numbered by element in the order of the structure's list, and are given only where an element's atoms differ by 0.05 e or more.", "A Bader charge is not an oxidation state: in a salt it's usually smaller, and in an alloy it also counts how the atoms share the space.", "Our own script averages the atoms' charges, and gives any maximum of the density on a bond between two like atoms of a non-metal or metalloid to those atoms.", "The values leave out spin–orbit coupling.", "The remaining notes are on the crystal's structure and ground state.", "The gap of a halide in r²SCAN is typically 25 to 35% too narrow, by our tests."], "structure": {"cell": {"a": 9.324, "b": 6.919, "c": 5.434, "beta": 103.74}, "sites": [["Tl", "4i", 0.3212, 0, 0.5596], ["Ca", "2a", 0, 0, 0], ["F", "4i", 0.1742, 0, 0.7945], ["F", "4i", 0.4354, 0, 0.2565], ["F", "8j", 0.1443, 0.1933, 0.3024]], "relaxed_in": "r²SCAN", "starting_structure": "a calculated one from the Alexandria database"}, "values": {"mean_charges_e": {"Tl": 1.98, "Ca": 1.71, "F": -0.71}, "charges_of_unlike_sites_e": {"F1": -0.72, "F2": -0.66, "F3": -0.73}, "mean_basin_volumes_Å3": {"Tl": 14.6, "Ca": 12.2, "F": 16.1}}, "ground_state": {"method": "r²SCAN", "program": "our DFT code", "energy_above_hull_meV_per_atom": 31, "magnetic_order": "none"}, "run_times": {"this_property": ["Our DFT code, r²SCAN single point with Bader charges (11 atoms, 245 k-points): 23 s on 4 vCPUs (Intel Xeon)."]}}